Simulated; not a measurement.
{"formula": "Cd7ZnTe8", "space_group": "F-43m", "property": "Seebeck coefficient against doping and temperature", "of": {"carriers": "holes"}, "method": {"name": "Boltzmann equation at a constant relaxation time, on HSE06's bands with spin–orbit coupling, as our own script fitted them to its levels and r²SCAN's", "program": "The DFT code and BoltzTraP2 26.3.1", "known_error": "In our tests on 16 doped crystals with gaps under 1 eV in r²SCAN, it missed 66 measured coefficients by 20 μV/K in the median, and nine in ten by under 70."}, "notes": ["BoltzTraP2 interpolated the bands from 49 k-points that symmetry leaves distinct, and misses further points near the edges by about 1 meV.", "Each mass is that of one parabolic band with as many holes and the same conductivity or Seebeck coefficient.", "While one sign of carrier conducts, the coefficient depends on how the relaxation time changes with energy, and not on its length. The second set of values has scattering in proportion to the density of states, which in doped crystals missed measurements by more, nearly always falling short, and sometimes had the wrong sign.", "The highest power factor is sought among the dopings of 10¹⁷ to 10²¹ per cm³ that give the coefficient the carriers' own sign, and leave the Fermi level within 0.5 eV of the gap.", "Doping only moves the Fermi level in the static crystal's bands, which is crude at 10²¹ per cm³. Phonon drag and polarons are left out, and whether the crystal can be so doped or so heated isn't calculated.", "The remaining notes are on the crystal's structure and ground state.", "Without spin–orbit coupling, a narrow gap in r²SCAN+rVV10 of a compound of Sb, Te, Hg or Tl can be too wide as well as too narrow.", "With spin–orbit coupling a gap in r²SCAN+rVV10 is usually too narrow, so it needn't be nearer the real one than the gap without."], "caution": "The crystal's structure or ground state is in some doubt; see the notes after the results.", "values": {"net_doping_per_cm3": [1e+18, 1e+19, 1e+20, 1e+21], "seebeck_coefficient_microvolt_per_K": {"300 K": [468, 274, 107, 28], "600 K": [562, 365, 180, 54], "900 K": [618, 420, 229, 80]}, "seebeck_coefficient_with_scattering_by_density_of_states_microvolt_per_K": {"300 K": [416, 224, 71, 5], "600 K": [506, 310, 130, 18], "900 K": [554, 361, 172, 33]}, "conductivity_over_relaxation_time_1e18_per_ohm_m_s": {"300 K": [0.052, 0.52, 5.0, 40], "600 K": [0.049, 0.49, 4.8, 38], "900 K": [0.046, 0.46, 4.5, 37]}, "undoped_seebeck_coefficient_microvolt_per_K": {"900 K": -478}, "undoped_seebeck_coefficient_with_scattering_by_density_of_states_microvolt_per_K": {"900 K": -733}, "undoped_conductivity_over_relaxation_time_1e18_per_ohm_m_s": {"900 K": 0.0012}, "undoped_carriers_of_each_sign_per_cm3": {"900 K": 4600000000000000.0}, "fermi_level_below_the_valence_band_top_eV": {"300 K": [-0.08, -0.01, 0.09, 0.37], "600 K": [-0.21, -0.09, 0.06, 0.36], "900 K": [-0.36, -0.18, 0.02, 0.34]}, "conductivity_mass_in_electron_masses": {"300 K": [0.54, 0.54, 0.56, 0.71], "600 K": [0.57, 0.57, 0.59, 0.74], "900 K": [0.61, 0.61, 0.63, 0.77]}, "seebeck_mass_in_electron_masses": {"300 K": [0.82, 0.82, 0.84, 0.94], "600 K": [0.85, 0.85, 0.86, 0.92], "900 K": [0.87, 0.88, 0.89, 0.93]}, "highest_power_factor_over_relaxation_time_1e10_W_per_m_K2_s": {"300 K": 5.9, "600 K": 16, "900 K": 29}, "doping_at_that_power_factor_per_cm3": {"300 K": 7e+19, "600 K": 2e+20, "900 K": 3e+20}, "seebeck_coefficient_at_that_power_factor_microvolt_per_K": {"300 K": 130, "600 K": 130, "900 K": 141}, "gap_of_these_bands_eV": 1.32}, "structure": {"cell": {"a": 12.924}, "sites": [["Cd", "4a", 0, 0, 0], ["Cd", "24g", 0.0015, 0.25, 0.25], ["Zn", "4b", 0.5, 0.5, 0.5], ["Te", "16e", 0.3804, 0.3804, 0.3804], ["Te", "16e", 0.8749, 0.8749, 0.8749]], "relaxed_in": "r²SCAN+rVV10", "starting_structure": "an ordered model of a disordered alloy, made by putting other elements into a structure from the Materials Project or the Crystallography Open Database and relaxing it with the learned potential PET-OMat"}, "ground_state": {"method": "r²SCAN+rVV10", "program": "dft", "energy_above_hull_meV_per_atom": 7, "magnetic_order": "none"}, "notes_on_the_results": {"notes": ["The bands are r²SCAN's, corrected by a fit to HSE06's own levels at 33 k-points. Near the edges the fit misses a point that is left out of it by about 1 meV, on average.", "The bands have a gap of 1.32 eV, against a gap of 0.97 eV in r²SCAN with spin–orbit coupling.", "Within 0.3 eV of their top, the valence bands have maxima at Γ (one valley, shared by 2 bands).", "The undoped values hang on the gap, and the coefficient above all on the assumption that electrons and holes have the same relaxation time. At 900 K they hold only for a perfect crystal, since a real one's defects can outnumber so few carriers. At 300 and 600 K the gap is too wide for the sums to give them.", "The remaining notes are on the crystal's structure and ground state.", "The ground state's band edges weren't searched for again with spin–orbit coupling, so its gap with that may be too wide."]}, "run_times": {"this_property": ["r²SCAN single point, 2 runs (16 atoms): 9 s (16 k-points) and 15 s (4×4×4 k-mesh) on 4 vCPUs (AMD EPYC).", "r²SCAN single point with band energies, 2 runs (16 atoms, 16 k-points): 8 s (bands at 2 k-points) and 26 s (bands at 22 k-points) on 4 vCPUs (AMD EPYC).", "r²SCAN+SOC single point with band energies, 6 runs (16 atoms, 16 k-points): from 15 s (bands at 2 k-points) to 71 s (bands at 33 k-points) on 16 vCPUs (AMD EPYC), summing to 3.0 min.", "Gaussian-process model of a hybrid's correction to the bands, 3 runs: 1 s each on 4 vCPUs (AMD EPYC), summing to 3 s.", "HSE06+SOC single point with band energies, 5 runs (16 atoms, 2×2×2 k-mesh, bands at 6 k-points, light settings): 2.9 to 4.8 min each on 32 vCPUs (AMD EPYC), summing to 20 min.", "BoltzTraP2, band interpolation and Boltzmann transport (16 atoms, 24 bands, 49 irreducible k-points): 4 s on 4 vCPUs (AMD EPYC).", "BoltzTraP2, band interpolation and search for valleys (16 atoms, 24 bands, 49 irreducible k-points): 2 s on 4 vCPUs (AMD EPYC).", "Together these used 12 vCPU-hours."]}}